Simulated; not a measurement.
{"material": "rutile TiO₂, as a (001) film strained 50% of the way to the lattice of MoO₂", "wanted": "its permittivity, soft modes and gap, as a capacitor's dielectric", "series": ["rutile TiO₂, as a (hkl) film strained 50% of the way to the lattice of MoO₂: the film's plane changes", "rutile TiO₂, as a (001) film strained 50% of the way to the lattice of an electrode: the electrode changes", "rutile TiO₂, as a (001) film strained towards the lattice of MoO₂: the share of the misfit changes"], "method": "Plane-wave PAW DFT in VASP 6.6.1 (a patched build, r10), at 0 K and without spin, in a neutral periodic cell, Ti₈O₁₆. It has a cutoff of 600 eV, mostly the GW potentials, a correction for Pulay stress, and 16 k-points, moved a quarter of a step off Γ. The learned potential PET-MAD searched for distortions from 33 shaken starts, and PBEsol relaxed its lowest 3 minima and went on from the lowest. Each functional relaxed the atoms and the lattice itself, and went on downhill wherever a vibration at Γ was unstable, alone or with a strain, whose stiffness was taken from the learned potential. So only distortions with this cell's period were tried. The film is a bulk cell with no surfaces, which can stretch and shear out of its plane. Its strain is counted from the stress-free cell's lattice in the same functional, made tetragonal at its own volume, and is positive in tension. The electrode gives only its lattice, which is relaxed in that functional without spin, in a cell that lets its Mo atoms pair. The misfit is between the two crystals' lattices, each averaged to its ideal phase's symmetry. Force constants are by central differences: along all 69 directions in PBEsol, and along the soft and polar ones (13 in r²SCAN+rVV10 and 13 in the LDA) in the others, with PBEsol's between the rest. Optical permittivities and Born charges are by perturbation theory, which VASP doesn't have for meta-GGAs. So each permittivity that is labelled r²SCAN+rVV10 has that functional's structure and forces, but PBEsol's optical part and Born charges on that structure. For fields of 1 MV/cm, the atoms are relaxed at fixed strain under the field's forces on their zero-field Born charges, with the symmetry that the field leaves. Gaps are on a finer mesh through Γ. A hybrid's is for the r²SCAN+rVV10 structure, as PBEsol's gap there plus the hybrid's change from it on a coarse mesh. The dielectric-dependent hybrid is PBE0 with its share of exact exchange set to 1 over PBEsol's mean optical permittivity there.", "definitions": "Permittivities are relative and at fixed strain, for one domain with classical ions at 0 K, and have no part from moving walls, hopping defects or carriers. a, b and c are the conventional axes of the ideal rutile structure, as this cell deforms them. Where it shears them, values along a, b and c are along the three perpendicular directions that lie nearest to them. A mean is a third of the trace. A numerical range is for every force constant being 0.1 eV/Å² stiffer or softer, and a permittivity is given as over a value where a direction that carries a dipole is too flat to resolve. The permittivity between two fields is the change in electric displacement over the change in field, each applied to the relaxed cell. An axis's soft mode is the lowest transverse vibration that gives at least a tenth of the ions' permittivity along it, or else the one that gives most. Where several give about a tenth, a slight change in the forces can change which that is. Even with no strain, a film's plane can split equal vibrations, and so their share. A negative frequency is an imaginary one. A polar distortion is one that allows a polarisation which the ions on their ideal sites wouldn't, and may be only a dopant's off-centring. Shifts are from the nearest ideal sites, less the anions' mean shift. Their polarisation has no part from the electrons, and includes that of the atoms that move around a dopant or vacancy, which isn't ferroelectricity. Space groups hold within 0.012 Å, and coordinations are Hoppe's effective ones. A cell's framework is the bonds of the cations on Ti's sites, up to 1.3 times each one's mean length. The cell counts as its phase while it keeps most of the ideal framework's bonds, gains few others, and keeps roughly its shape, so it may be tilted, distorted, or rebuilt around a dopant.", "known_errors": ["Against measurements, where the first method is judged by marks that were set beforehand. In these checks alone, a cell with any polar distortion counts as having a 1/ε of 0, since none of the measured crystals is ferroelectric.", "1/ε of rutile, anatase, SnO₂ and GeO₂ at room temperature, in r²SCAN+rVV10, PBEsol and the LDA: 7 values are off by a mean 27%, 31% and 21%, or with signs −23%, −31% and −19% (mark 20%). That misses.", "1/ε of rutile, titanates and BaZrO₃ under 50 K, in r²SCAN+rVV10, PBEsol and the LDA: 6 values are off by a mean 32%, 49% and 31%, or with signs −27%, −49% and −2.7% (mark 20%). That misses.", "1/ε between undoped oxides or their axes, in r²SCAN+rVV10, PBEsol and the LDA: 20 changes are off by 23%, 24% and 26% of their mean size (mark 50%); the sign is right in 20, 20 and 20 of 20 (mark 80%). That passes. Scored again afterwards, with each polar cell's own permittivity: 20 changes are off by 24%, 26% and 26% of their mean size; the sign is right in 20, 19 and 20 of 20.", "Anatase's soft mode under strain, with no measurement on strained rutile, in r²SCAN+rVV10, PBEsol and the LDA: 3 changes are off by 113%, 121% and 62% of their mean size (mark 50%); the sign is right in 3, 3 and 3 of 3 (mark 100%). That misses.", "SrTiO₃'s permittivity between ±1 MV/cm at room temperature, from a fit that is probably extrapolated, and which of two directions in rutile a field lowers more, in r²SCAN+rVV10, PBEsol and the LDA: 1 value is off by 39%, 54% and 17%, or with signs 39%, 54% and 17% (mark 30%); the sign is right in 1, 1 and 1 of 1 (mark 100%). That misses.", "Undoped oxides' soft modes at room temperature, in r²SCAN+rVV10, PBEsol and the LDA: 11 values are off by a mean 17%, 27% and 15%, or with signs −14%, −27% and −9% (mark 15%). That misses.", "Lattice constants from rutile to RuO₂, IrO₂ and SnO₂, in r²SCAN+rVV10, PBEsol and the LDA: 6 changes are off by 10%, 17% and 16% of their mean size (mark 20%); the sign is right in 6, 6 and 6 of 6 (mark 100%). That passes.", "Undoped oxides' lattice constants at room temperature, in r²SCAN+rVV10, PBEsol and the LDA: 12 values are off by a mean 0.2%, 0.3% and 1.2%, or with signs −0.2%, −0.3% and −1.2% (mark 0.5%). That passes.", "Undoped oxides' optical permittivity, which for the first method is PBEsol's on its structure, in r²SCAN+rVV10, PBEsol and the LDA: 7 values are off by a mean 15%, 16% and 15%, or with signs 15%, 16% and 15% (mark 10%). That misses.", "Undoped oxides' gaps, mostly optical ones, in HSE06, the dielectric-dependent hybrid, r²SCAN+rVV10, PBEsol and the LDA: 18 values are off by a mean 8%, 6%, 29%, 42% and 40%, or with signs −2.6%, 3.0%, −29%, −42% and −40% (mark 10%); 11 changes are off by 38%, 20%, 38%, 48% and 43% of their mean size (mark 50%); the sign is right in 10, 11, 10, 9 and 10 of 11 (mark 80%). That passes.", "Undoped rutile TiO₂ is much too soft here. Its permittivity in r²SCAN+rVV10 is about 270 along a and 440 along c, against a measured 90 and 167 at room temperature, and 115 and 251 at 4 K (Samara and Peercy). So it probably turns polar too readily with strain or dopants. In PBEsol even the stress-free crystal distorts, by its vibration at (½, ½, ¼), which the real one doesn't.", "A ferroelectric cell's permittivity is that of one frozen domain. So a dopant or strain that makes it more polar can lower it here, and yet raise it at room temperature, by bringing the Curie point nearer. No such permittivity has a check against measurements.", "A finer k-mesh moved a soft mode's force constant by up to 0.1 eV/Å² in rutile, anatase and SrTiO₃, which is about 3% of a permittivity of 100, and 30% of one of 1,000. Equivalent axes can differ by as much. Four cases were repeated whole on finer meshes, which moved their gaps by under 1%.", "In the first 63 repeats in Quantum ESPRESSO, with other potentials, PBEsol's 1/ε differed by a median 3%. Soft crystals differed more: KTaO₃'s permittivity was about 330 here and 2,500 there, and BaO's 109 and 75.", "The learned potential slightly favours polar forms. Of the first 135 cells that were searched again from another seed, two ended lower, by 1 and 4 meV per formula unit. "], "doubts": ["Some of these results are doubtful; see the notes after them."], "static_permittivity_normal_to_the_film": {"r²SCAN+rVV10": 206, "PBEsol": 234, "LDA": 267}, "static_permittivity_along_a_b_c": {"r²SCAN+rVV10": [115, 115, 206], "PBEsol": [106, 106, 234], "LDA": [128, 128, 267]}, "mean_static_permittivity": {"r²SCAN+rVV10": 145, "PBEsol": 149, "LDA": 174}, "optical_permittivity_along_a_b_c": {"PBEsol on the r²SCAN+rVV10 structure": [6.62, 6.62, 8.51], "PBEsol": [6.52, 6.52, 8.43], "LDA": [6.78, 6.78, 8.69]}, "normal to the film": {"static_permittivity's_numerical_range": {"r²SCAN+rVV10": [197, 218], "PBEsol": [220, 250], "LDA": [252, 285]}, "permittivity_between_fields_of_±1_MV_per_cm": {"r²SCAN+rVV10": 222, "PBEsol": 274, "LDA": 453}, "polarisation_gained_in_each_field_uC_per_cm2": {"r²SCAN+rVV10": [19.54, 19.54], "PBEsol": [24.15, 24.15], "LDA": [40.02, 40.02]}, "energy_stored_in_each_field_J_per_cm3": {"r²SCAN+rVV10": [10.12, 10.12], "PBEsol": [13.02, 13.02], "LDA": [25.82, 25.82]}}, "soft_mode_along_a_b_c_per_cm": {"r²SCAN+rVV10": [113, 113, 142], "PBEsol": [113, 113, 127], "LDA": [116, 116, 130]}, "its_share_of_the_ions'_permittivity": {"r²SCAN+rVV10": [0.5, 0.5, 0.93], "PBEsol": [0.52, 0.52, 0.31], "LDA": [0.42, 0.42, 0.95]}, "the_cell's_lowest_and_highest_optical_vibration_per_cm": {"PBEsol": [38, 767]}, "gap_eV": {"r²SCAN+rVV10": 2.36, "PBEsol": 2.03, "LDA": 1.96, "HSE06": 3.53, "dielectric-dependent hybrid": 3.24}, "dielectric-dependent_hybrid's_share_of_exact_exchange": 0.138, "space_group": {"r²SCAN+rVV10": "I-4", "PBEsol": "I-4", "LDA": "I-4"}, "a_b_c_A": {"r²SCAN+rVV10": [4.716, 4.716, 2.91], "PBEsol": [4.719, 4.719, 2.902], "LDA": [4.683, 4.683, 2.875]}, "angles_deg": {"r²SCAN+rVV10": [90.0, 90.0, 90.0], "PBEsol": [90.0, 90.0, 90.0], "LDA": [90.0, 90.0, 90.0]}, "volume_per_formula_unit_A3": {"r²SCAN+rVV10": 32.36, "PBEsol": 32.31, "LDA": 31.53}, "mean_polar_shift_of_Ti_along_a_b_c_A": {"r²SCAN+rVV10": [0.0, 0.0, 0.0], "PBEsol": [0.0, 0.0, 0.0], "LDA": [0.0, 0.0, 0.0]}, "as_a_film": {"normal_along_a_b_c": [0.0, 0.0, 1.0], "electrode's_a_A": {"r²SCAN+rVV10": [4.848], "PBEsol": [4.846], "LDA": [4.814]}, "strain_of_a_that_sets_the_plane_percent": {"r²SCAN+rVV10": [2.88], "PBEsol": [2.75], "LDA": [2.89]}, "mean_stress_in_the_plane_GPa": {"r²SCAN+rVV10": 8.3, "PBEsol": 7.0, "LDA": 9.1}, "energy_over_the_stress-free_cell_meV_per_formula_unit": {"r²SCAN+rVV10": 52.6, "PBEsol": 41.9, "LDA": 56.1}}, "what_explains_them_in_r²SCAN+rVV10": {"by_element": {"Ti": {"mean_bond_A": 1.954, "shortest_bond_A": 1.871, "coordination": 5.6, "largest_shift_A": 0.15, "mean_PBEsol_born_charge_along_a_b_c_e": [5.57, 5.57, 7.51]}, "O": {"largest_shift_A": 0.02, "mean_PBEsol_born_charge_along_a_b_c_e": [-2.79, -2.79, -3.75]}}, "framework's_bonds": {"ideal": 48, "lost": 0, "new": 0}, "valence_edge": {"over_the_mean_potential_at_the_oxygen_cores_eV": 122.64, "elements'_shares": {"O": 0.94, "Ti": 0.06}}, "conduction_edge": {"over_the_mean_potential_at_the_oxygen_cores_eV": 125.0, "elements'_shares": {"Ti": 0.96}}}, "changes": {"from": "rutile TiO₂, as a (001) film at 0% biaxial strain", "1000 over the static permittivity normal to the film": {"r²SCAN+rVV10": 2.6, "PBEsol": 3.2, "LDA": 0.7, "methods_agree_on_the_sign": "yes"}, "1000 over the mean static permittivity": {"r²SCAN+rVV10": 3.8, "PBEsol": 4.7, "LDA": 1.6, "methods_agree_on_the_sign": "yes"}, "the permittivity between fields of ±1 MV/cm normal to the film": {"r²SCAN+rVV10": -82.0, "PBEsol": -141.0, "LDA": 181.0, "methods_agree_on_the_sign": "no"}, "the gap, in eV": {"r²SCAN+rVV10": 0.15, "PBEsol": 0.16, "LDA": 0.12, "HSE06": 0.13, "dielectric-dependent hybrid": 0.24, "methods_agree_on_the_sign": "yes"}}, "r²SCAN+rVV10_structure": {"cell_A": [[4.716, 4.716, 0.0], [4.716, -4.716, 0.0], [-4.716, 0.0, -5.82]], "fractional_positions": {"Ti": "0.3696 0.8961 0.7496; 0.1423 0.6373 0.2504; 0.8800 0.3535 0.7496; 0.2377 0.2669 0.4996; 0.6081 0.1131 0.2504; 0.9789 0.9950 0.0004; 0.7619 0.7327 0.4996; 0.5215 0.5054 0.0004", "O": "0.3753 0.1815 0.7505; 0.3755 0.5677 0.7505; 0.0563 0.7506 0.5006; 0.4434 0.7513 0.5005; 0.1237 0.3180 0.2495; 0.1244 0.9308 0.2494; 0.1922 0.4995 0.9995; 0.8753 0.0690 0.7505; 0.8750 0.6828 0.7505; 0.5570 0.2492 0.5005; 0.9442 0.2499 0.5006; 0.6258 0.4316 0.2495; 0.3073 0.0000 0.9995; 0.6935 0.9997 0.9995; 0.6251 0.8187 0.2494; 0.8060 0.4997 0.9995"}}, "notes_on_the_results": {"doubts": ["In the LDA a field of 1 MV/cm polarises it over 50% more than its static permittivity would, so it's probably driven into or near another form, and may not come back."]}, "run_times": ["a search with the learned potential PET-MAD, 3 runs (12 to 24 atoms): 35 to 87 s each on 16 vCPUs (AMD EPYC, Intel Xeon).", "PBEsol relaxation in VASP, 9 runs (12 to 24 atoms): 153 to 590 s each on 16 vCPUs (AMD EPYC, Intel Xeon).", "PBEsol forces on displaced atoms in VASP, 12 runs (24 atoms): 512 to 936 s each on 16 vCPUs (AMD EPYC, Intel Xeon).", "r²SCAN+rVV10 relaxation in VASP, 3 runs (12 to 24 atoms): 631 to 1,492 s each on 16 vCPUs (AMD EPYC).", "PBEsol permittivity and Born charges by perturbation theory in VASP, 3 runs (24 atoms): 1,097 to 1,231 s each on 16 vCPUs (AMD EPYC).", "r²SCAN+rVV10 forces on displaced atoms in VASP, 6 runs (24 atoms): 468 to 817 s each on 16 vCPUs (AMD EPYC, Intel Xeon).", "r²SCAN+rVV10 relaxation under constant forces in VASP, 2 runs (24 atoms): 1,275 to 1,464 s each on 16 vCPUs (AMD EPYC).", "r²SCAN+rVV10 levels on a fine mesh in VASP (24 atoms): 585 s on 16 vCPUs (AMD EPYC).", "PBEsol relaxation under constant forces in VASP (24 atoms): 529 s on 16 vCPUs (AMD EPYC).", "PBEsol levels on a fine mesh in VASP, 3 runs (24 atoms): 158 to 295 s each on 16 vCPUs (AMD EPYC, Intel Xeon).", "LDA relaxation in VASP, 3 runs (12 to 24 atoms): 300 to 877 s each on 16 vCPUs (AMD EPYC).", "LDA forces on displaced atoms in VASP, 2 runs (24 atoms): 286 to 601 s each on 16 vCPUs (Intel Xeon).", "LDA permittivity and Born charges by perturbation theory in VASP (24 atoms): 997 s on 16 vCPUs (AMD EPYC).", "LDA relaxation under constant forces in VASP, 2 runs (24 atoms): 183 to 1,248 s each on 16 vCPUs (AMD EPYC, Intel Xeon).", "LDA levels on a fine mesh in VASP (24 atoms): 339 s on 16 vCPUs (AMD EPYC).", "HSE06 single point in VASP, 2 runs (24 atoms): 667 to 702 s each on 32 vCPUs (AMD EPYC).", "dielectric-dependent hybrid single point in VASP (24 atoms): 387 s on 32 vCPUs (Intel Xeon)."]}